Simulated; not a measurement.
{"formula": "BaBiCoO4", "space_group": "P-1", "property": "magnetic ordering temperature, exchange couplings and magnons", "method": {"name": "r²SCAN+U (U = 2.3 eV on Co) fit to collinear orders' energies, with a classical Monte Carlo", "program": "The DFT code and UppASD 6.0.2", "known_error": "On oxides and fluorides with a U it was mostly too low, and came within a quarter of the measured ordering temperature for 7 of 9 in our first test but only 1 of 11 in a second, where it gave 0.1 to 2 times the measured one, and it was far too high for a ferromagnetic iodide."}, "notes": ["The couplings are from the energies of collinear orders, with the relaxed crystal held. 19 runs were made, in cells of up to 56 atoms. The k-meshes have 12 to 24 points.", "The magnons are from linear spin-wave theory without anisotropy.", "The Curie–Weiss temperature is much rougher than an ordering temperature, and can have the wrong sign where couplings compete.", "A coupling's neighbours are the number of such pairs that an atom of its first site has, on average.", "With the same couplings, quantum spins S would have mean-field and Curie–Weiss temperatures (S + 1)/S times as large as these classical ones.", "With a U the couplings and magnons may still be too strong. Classical spins order too low, which can hide that in the temperature.", "The values leave out spin–orbit coupling.", "The remaining notes are on the crystal's structure and ground state.", "In our tests on oxides, the gap in r²SCAN with a U missed measured ones by 0.5 eV on average, and was about as often too wide as too narrow.", "r²SCAN+U can choose the wrong magnetic order, or give one to a crystal that really has none.", "With a U, an order of the d orbitals can distort a crystal far more than it really does."], "caution": "Some of these results are doubtful; see the notes after them.", "structure": {"cell": {"a": 5.491, "b": 6.892, "c": 7.671, "alpha": 65.92, "beta": 77.62, "gamma": 89.33}, "sites": [["Ba", "2i", 0.2457, 0.2387, 0.0244], ["Bi", "2i", 0.4058, 0.2322, 0.5298], ["Co", "2i", 0.1387, 0.6725, 0.2937], ["O", "2i", 0.0638, 0.0933, 0.7338], ["O", "2i", 0.2241, 0.5741, 0.1141], ["O", "2i", 0.2343, 0.5038, 0.5512], ["O", "2i", 0.438, 0.8711, 0.2309]], "relaxed_in": "r²SCAN+U (U = 2.3 eV on Co)", "starting_structure": "a calculated one from the Alexandria database"}, "values": {"neel_temperature_K": null, "mean_field_temperature_K": 47, "curie_weiss_temperature_K": -33, "model_keeps_the_order": true, "magnon_bandwidth_meV": 7.4, "fastest_magnon_speed_km_per_s": 3.3, "slowest_magnon_speed_km_per_s": 0.38, "mean_spins_with_what_they_induce_μB": {"Co": 4.0}, "chief_couplings": [{"pair": "Co–Co", "distance_Å": 3.14, "neighbours": 1, "spins": "parallel", "J_meV": 2.34}, {"pair": "Co–Co", "distance_Å": 5.4, "neighbours": 1, "spins": "opposed", "J_meV": -0.18}, {"pair": "Co–Co", "distance_Å": 5.49, "neighbours": 2, "spins": "opposed", "J_meV": -3.62}, {"pair": "Co–Co", "distance_Å": 5.52, "neighbours": 1, "spins": "opposed", "J_meV": 0.55}, {"pair": "Co–Co", "distance_Å": 5.71, "neighbours": 1, "spins": "parallel", "J_meV": -0.1}, {"pair": "Co–Co", "distance_Å": 6.33, "neighbours": 1, "spins": "opposed", "J_meV": -0.65}, {"pair": "Co–Co", "distance_Å": 6.52, "neighbours": 1, "spins": "parallel", "J_meV": -0.49}, {"pair": "Co–Co", "distance_Å": 7.04, "neighbours": 1, "spins": "opposed", "J_meV": -2.82}]}, "ground_state": {"method": "r²SCAN+U", "program": "dft", "energy_above_hull_meV_per_atom": 92, "magnetic_order": "antiferromagnetic"}, "notes_on_the_results": {"notes": ["Some of its fitted couplings may be false, so none of these values can be relied on.", "They are fitted to E = −Σ J e·e over pairs of unit vectors, so a positive J favours parallel spins. There are 10 couplings, out to 7.0 Å, which take in those of longer bonds. Of the couplings, 2 are too small to tell from none, and taken as none. The fit misses the energies by 0.09 meV per spin, where those energies span 10 meV per spin.", "All of one atom's couplings add up to: Co +12.1 meV. In such a sum each counts as positive where it favours this order. In the model, parallel spins lie 10 meV per spin above this order, with the structure held.", "In the model this order is stable against every small turn, so no spiral, canting or other order lies lower.", "In a classical Monte Carlo (UppASD) it orders at 12 K, against 47 K in mean field. In one direction the order has next to no stiffness, so the Monte Carlo's figure depends much on the shape of the sample that was simulated, and isn't given as a value.", "The fit has strong couplings of opposite signs at about 5.5 Å. They may stand in for a longer bond that it lacks, in which case its ordering temperature and magnons may be far off.", "The remaining notes are on the crystal's structure and ground state.", "The crystal's relaxation began in space group P2_1/m with 14 atoms in the primitive cell, and didn't keep that symmetry."]}, "run_times": {"this_property": ["r²SCAN+U single point, 19 runs (spin-polarised): from 14 s (28 atoms, 24 k-points) to 62 s (56 atoms, 12 k-points) on 16 vCPUs (Intel Xeon), summing to 12 min.", "UppASD, classical Heisenberg Monte Carlo temperature scan with the model's ground state and spin waves (4 spins and 18 couplings per cell, supercells of some thousands of spins): 20 s on 16 vCPUs (AMD EPYC).", "Together these used 3.4 vCPU-hours."]}}